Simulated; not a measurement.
{"formula": "Hf3FePt12", "space_group": "P4/mmm", "property": "Bader charges", "method": {"name": "r²SCAN, with Bader's analysis of the density", "program": "our DFT code", "known_error": "In our tests on over 100 crystals, our DFT code's and VASP's mean charges of an element differed by 0.01 e in the median, and by about 0.3 e at most, in perchlorates, where our DFT code's match a calculation with all the electrons."}, "notes": ["Sites are numbered by element in the order of the structure's list, and are given only where an element's atoms differ by 0.05 e or more.", "A Bader charge is not an oxidation state: in a salt it's usually smaller, and in an alloy it also counts how the atoms share the space.", "Our own script averages the atoms' charges, and gives any maximum of the density on a bond between two like atoms of a non-metal or metalloid to those atoms.", "Electrons between the atoms, as in an electride, count as an atom's unless the density has a maximum there.", "The values leave out spin–orbit coupling.", "The remaining notes are on the crystal's structure and ground state.", "r²SCAN can give a metal moments that are too large, or that the real one lacks, and can choose the wrong order."], "structure": {"cell": {"a": 3.982, "c": 15.885}, "sites": [["Hf", "1a", 0, 0, 0], ["Hf", "2g", 0, 0, 0.2559], ["Fe", "1b", 0, 0, 0.5], ["Pt", "1c", 0.5, 0.5, 0], ["Pt", "1d", 0.5, 0.5, 0.5], ["Pt", "2h", 0.5, 0.5, 0.2525], ["Pt", "4i", 0, 0.5, 0.1264], ["Pt", "4i", 0, 0.5, 0.3792]], "relaxed_in": "r²SCAN", "starting_structure": "a calculated one from the Alexandria database"}, "values": {"mean_charges_e": {"Hf": 2.0, "Fe": 1.05, "Pt": -0.59}, "charges_of_unlike_sites_e": {"Pt1": -0.67, "Pt2": -0.37, "Pt3": -0.65, "Pt4": -0.65, "Pt5": -0.53}, "mean_basin_volumes_Å3": {"Hf": 11.3, "Fe": 9.9, "Pt": 17.3}}, "ground_state": {"method": "r²SCAN", "program": "our DFT code", "energy_above_hull_meV_per_atom": 0, "magnetic_order": "antiferromagnetic"}, "run_times": {"this_property": ["Our DFT code, r²SCAN single point with Bader charges (32 atoms, 288 k-points, spin-polarised): 3.4 min on 16 vCPUs (AMD EPYC)."]}}